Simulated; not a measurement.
{"reaction": "TeHEt → TeH2 + C2H4", "what": "β-Hydride elimination from Et in ethylhydridotellurium, in the gas", "ligands": {"Et": "ethyl"}, "about": "Each species is calculated as one uncharged molecule in vacuum, in its lowest form found, whatever its form in a real solid, liquid or vapour. Molecules are chosen to fill series, and some have never been made.", "series": ["β-Hydride elimination from Et in MHEt, in the gas", "β-Hydride elimination from X in TeHX, in the gas"], "method": {"program": "The DFT code, in Gaussian basis sets, with all electrons and scalar relativity (X2C).", "structures": "Shapes, conformers and spins were searched with the learned potential OrbMol-v2. The lowest few of each spin were then relaxed in PBE0-D3(BJ), which also gave the harmonic vibrations. That used x2c-TZVPPall on C and H, and the energies' basis on other atoms.", "energies": "Single points on those structures, each with a search for lower electronic states, in x2c-TZVPPall (quadruple zeta from K on) with added diffuse functions, and with no counterpoise correction. Open shells are unrestricted, and so is a singlet where that lowers it. Each species has the spin that is lowest in ωB97M-V, which is the main method. ωB97M(2) is a double hybrid.", "CCSD(T)": "On restricted Hartree–Fock orbitals, in x2c-TZVPPall, plus MP2's change on going to x2c-QZVPPall with added diffuse functions. Hf to Hg instead have cc-pwCVTZ-PP and cc-pwCVQZ-PP, with core potentials. The valence is correlated, with any shells just under it, and the rest is frozen. It isn't extrapolated to a complete basis.", "thermal_terms": "An ideal gas at 1 bar, of rigid rotors with PBE0-D3(BJ)'s unscaled harmonic vibrations. The entropy of modes under about 100 cm⁻¹ is damped by Grimme's formula. Only one conformer counts, so entropies and free energies of floppy molecules are rough. All the methods share these terms, and the spin–orbit shift.", "charges_and_bond_orders": "Intrinsic charges and spin populations come from the DFT code's own form of intrinsic atomic orbitals, and bond orders are Wiberg–Mayer indices in similar orbitals.", "spin_orbit_coupling": "Its shift is that of self-consistent two-component PBE0, in a triple-zeta basis with spin–orbit core potentials on heavy atoms. A light degenerate radical has its first-order lowering instead, and a free F, Cl or Br atom has its hydride's shift plus that lowering (an atom's from the DFT code's built-in PBE atom)."}, "check_against_measurements": "This kind of step is unchecked, as the check had no such case. On 16 measured enthalpies of reductive elimination (of H2, CH4, SiH4 or a halogen, mostly from groups 13 and 14), ωB97M-V is off by a mean of 11 kJ/mol (3.7%), and passes the marks that were set beforehand.", "check_of_the_search": "Of 139 random reactions that were searched again, with 2.5 times the effort and other random starts, 0 of 263 species and 2 of 32 saddles came out over 4 kJ/mol lower. The largest fall in a barrier was 41 kJ/mol (13%). The reaction enthalpies moved by a mean of 0.1 kJ/mol (0.04%). That leaves out 1 whose repeat hadn't ended.", "doubts": ["Some of these results are doubtful; see the notes after them."], "products_less_reactants": {"enthalpy_at_298_K_kJ_per_mol": {"ωB97M-V": 92.8, "PBE0-D3(BJ)": 108.0, "r²SCAN-D4": 99.3, "ωB97M(2)": 96.3, "CCSD(T)": 92.2}, "agreement": "The 5 values agree on its sign. They span 16 kJ/mol, or 17% of ωB97M-V's.", "its_parts_kJ_per_mol": {"ωB97M-V electronic energy": 111.3, "spin–orbit shift": 0.2, "PBE0-D3(BJ) zero-point energy": -23.3, "heating to 298 K": 4.6}, "PBE0-D3(BJ)_entropy_at_298_K_J_per_mol_K": 132, "ωB97M-V_Gibbs_energy_at_1_bar_kJ_per_mol": {"298 K": 53, "500 K": 27, "700 K": 0}, "D3(BJ)_dispersion's_part_of_PBE0's_value_kJ_per_mol": 7.8}, "barrier": {"path": "One step, in the reactant's spin, in which a hydrogen moves from the ligand's β carbon to the centre, through a four-membered ring. No other mechanism was searched, and one may be faster.", "search": "It's the lowest found in 16 tries with the learned potential OrbMol-v2, refined in PBE0-D3(BJ). It was followed downhill to both sides in PBE0-D3(BJ) too.", "check_against_measurements": "This reaction counts as unchecked, as the check had too few cases like it. A check on 9 measured activation energies (of β-hydride elimination from alkyls of B, Al and Ga, and of the decay of SiH4, Si2H6 and GeH4) missed its marks, as only 5 gave a saddle in PBE0. With ωB97M-V added for such saddles, 9 of the same cases give one, and ωB97M-V is off by a mean of 10 kJ/mol (6.3%), and most on Si2H6, whose saddle lies under its products. Its changes between like molecules are 83% off, and too few are clear for a verdict.", "from_the_separate_reactants_to_the_saddle_without_tunnelling": {"enthalpy_at_298_K_kJ_per_mol": {"ωB97M-V": 214.5, "PBE0-D3(BJ)": 206.2, "r²SCAN-D4": 187.0, "ωB97M(2)": 226.8}, "agreement": "The 4 values agree on its sign. They span 40 kJ/mol, or 19% of ωB97M-V's.", "no_value": {"CCSD(T)": "A species has opposed spins, which this run wasn't set up to hold."}, "its_parts_kJ_per_mol": {"ωB97M-V electronic energy": 245.1, "spin–orbit shift": -15.8, "PBE0-D3(BJ) zero-point energy": -18.2, "heating to 298 K": 3.5}, "PBE0-D3(BJ)_entropy_at_298_K_J_per_mol_K": 26, "ωB97M-V_Gibbs_energy_at_1_bar_kJ_per_mol": {"298 K": 207, "500 K": 203, "700 K": 199}, "D3(BJ)_dispersion's_part_of_PBE0's_value_kJ_per_mol": 2.3}, "saddle_in_PBE0-D3(BJ)": {"imaginary_wavenumber_cm⁻¹": 126, "breaking": [{"bond": "C–H", "length_Å": 1.124, "order": 0.84}, {"bond": "Te–C", "length_Å": 3.832, "order": 0.12}], "forming": [{"bond": "Te–H", "length_Å": 2.505, "order": 0.08}], "moving_hydrogen's_intrinsic_charge_e": 0.15, "centre's_intrinsic_charge_e": -0.07, "atoms_Å": "Te 0.000 0.000 0.000; H -0.954 -1.334 -0.266; C 2.352 1.140 2.372; C 2.526 2.380 1.625; H 1.948 1.300 3.373; H 1.605 0.470 1.865; H 3.265 0.546 2.429; H 3.235 2.445 0.810; H 1.871 3.226 1.787"}}, "rates": {"method": "Transition-state theory for this one path, with no tunnelling or recrossing. It's capped where the step or its reverse would outrun the collisions of hard spheres 5 Å across. It's the forward rate alone, in the high-pressure limit, so a small molecule at a reactor's pressure can be far slower, and a surface far faster. The rates aren't checked against measurements, and an error of 10 kJ/mol changes one 8-fold at 300 °C. The methods share their entropies, whose error can be tenfold too, and isn't in the spread.", "200 °C": {"log10_of_the_rate_per_s": {"ωB97M-V": -9.5, "PBE0-D3(BJ)": -8.5, "r²SCAN-D4": -6.4, "ωB97M(2)": -10.8}, "spread_across_methods_in_powers_of_ten": 4.4, "in_ωB97M-V": {"set_by": "the saddle", "ΔH_kJ_per_mol": 216, "log10_of_the_prefactor_of_exp(−ΔH/RT)_per_s": 14.3}}, "300 °C": {"log10_of_the_rate_per_s": {"ωB97M-V": -5.3, "PBE0-D3(BJ)": -4.5, "r²SCAN-D4": -2.8, "ωB97M(2)": -6.4}, "spread_across_methods_in_powers_of_ten": 3.6, "in_ωB97M-V": {"set_by": "the saddle", "ΔH_kJ_per_mol": 216, "log10_of_the_prefactor_of_exp(−ΔH/RT)_per_s": 14.4}}, "400 °C": {"log10_of_the_rate_per_s": {"ωB97M-V": -2.3, "PBE0-D3(BJ)": -1.7, "r²SCAN-D4": -0.2, "ωB97M(2)": -3.3}, "spread_across_methods_in_powers_of_ten": 3.1, "in_ωB97M-V": {"set_by": "the saddle", "ΔH_kJ_per_mol": 216, "log10_of_the_prefactor_of_exp(−ΔH/RT)_per_s": 14.4}}}, "species": [{"species": "TeHEt", "name": "ethylhydridotellurium", "formula": "C2H6Te", "spin": "singlet", "starts_relaxed": {"by the learned potential": 24, "by DFT, until clearly higher": 3}, "in_PBE0-D3(BJ)": {"bonds_to_the_centre": [{"ligand": "H", "count": 1, "distances_Å": {"Te–H": 1.659}, "bond_order": 0.99, "relaxed_force_constant_N_per_m": 271, "ligand's_intrinsic_charge_e": -0.03}, {"ligand": "Et", "count": 1, "distances_Å": {"Te–C": 2.153}, "bond_order": 0.98, "relaxed_force_constant_N_per_m": 203, "ligand's_intrinsic_charge_e": -0.09}], "angles_degrees": {"C–Te–H": [93]}, "centre's_charge_e": {"intrinsic": 0.12, "Bader": 0.39}, "dipole_moment_D": 1.43, "highest_filled_level_eV": -6.07, "orbital_gap_eV": 5.31, "zero_point_energy_kJ_per_mol": 188.6, "entropy_at_298_K_J_per_mol_K": 315, "strongest_harmonic_infrared_bands_[cm⁻¹,km/mol]": [[1233, 38], [1484, 15], [2144, 48], [3038, 33], [3112, 19]], "atoms_Å": "Te 0.000 0.000 0.000; H 0.391 -1.450 -0.706; C 2.777 -0.399 1.307; C 2.058 0.527 0.352; H 2.280 -0.436 2.276; H 2.818 -1.418 0.917; H 3.806 -0.061 1.463; H 2.541 0.575 -0.622; H 1.999 1.545 0.741"}}, {"species": "TeH2", "name": "tellurium dihydride", "formula": "H2Te", "spin": "singlet", "starts_relaxed": {"by the learned potential": 8, "by DFT, until clearly higher": 3}, "in_PBE0-D3(BJ)": {"bonds_to_the_centre": [{"ligand": "H", "count": 2, "distances_Å": {"Te–H": 1.656}, "bond_order": 1.0, "relaxed_force_constant_N_per_m": 276, "ligand's_intrinsic_charge_e": -0.01}], "angles_degrees": {"H–Te–H": [90]}, "centre's_charge_e": {"intrinsic": 0.01, "Bader": 0.42}, "dipole_moment_D": 0.21, "highest_filled_level_eV": -6.61, "orbital_gap_eV": 5.82, "zero_point_energy_kJ_per_mol": 31.2, "entropy_at_298_K_J_per_mol_K": 228, "strongest_harmonic_infrared_bands_[cm⁻¹,km/mol]": [[885, 11], [2166, 65]], "atoms_Å": "Te 0.000 0.000 0.000; H -1.625 -0.121 -0.298; H 0.257 -1.462 -0.734"}}, {"species": "C2H4", "name": "ethylene", "formula": "C2H4", "smiles": "C=C", "spin": "singlet"}], "notes_on_the_results": {"doubts": ["In ωB97M-V, the saddle is a mixture of spins (⟨S²⟩ is 0.94, against 0.00 for a pure singlet), and its energy isn't corrected for that.", "CCSD(T) is unsure for the saddle, whose T1 diagnostic is 0.070.", "The DFT code warned of the saddle in CCSD(T) (other roots), so that method's value is less sure."]}, "run_times": ["search over shapes, conformers and spins, with the learned potential OrbMol-v2, 3 runs (3 to 9 atoms): 14 to 29 s each on 4 vCPUs (AMD EPYC).", "PBE0-D3(BJ) relaxations and vibrations, in the DFT code, 3 runs (3 to 9 atoms): 10 to 159 s each on 4 vCPUs (AMD EPYC).", "single points in four functionals, with PBE0's charges and bond orders, in the DFT code, 4 runs (3 to 9 atoms): 13 to 179 s each on 4 vCPUs (AMD EPYC).", "PBE0 single points without and with spin–orbit coupling, in the DFT code, 4 runs (3 to 9 atoms): 3 to 56 s each on 4 vCPUs (AMD EPYC).", "CCSD(T) in a triple-zeta basis, and MP2 in a quadruple-zeta one, in the DFT code, 2 runs (9 atoms): 31 to 46 s each on 8 vCPUs (AMD EPYC).", "CCSD(T) in a triple-zeta basis, and MP2 in a quadruple-zeta one, in the DFT code, 2 runs (3 to 6 atoms): 4 to 5 s each on 4 vCPUs (AMD EPYC).", "search for the saddle point, with the learned potential OrbMol-v2 (9 atoms): 131 s on 4 vCPUs (AMD EPYC).", "PBE0-D3(BJ) saddle search and vibrations, in the DFT code (9 atoms): 733 s on 4 vCPUs (Intel Xeon)."]}